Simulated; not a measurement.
{"formula": "NH4La(SO4)2", "space_group": "P2_1/m", "property": "lattice thermal conductivity", "of": {"temperature_K": 300}, "method": {"name": "harmonic phonons by finite displacements in r²SCAN", "program": "Our DFT code for the forces and phonopy 4.13 for the interpolation, with our own scripts for the force constants and sums", "known_error": "In our tests of r²SCAN, 11 of 136 crystals with a measured structure had an imaginary mode, and in 7 crystals whose lowest mode was at 20i to 73i cm⁻¹, VASP's lay within 9 cm⁻¹ of it."}, "notes": ["The remaining notes are on the crystal's structure and ground state.", "The gap in r²SCAN is typically 20 to 30% too narrow, by our tests."], "caution": "Some of these results are doubtful; see the notes after them.", "structure": {"cell": {"a": 7.118, "b": 5.442, "c": 9.283, "beta": 98.46}, "sites": [["N", "2e", 0.1899, 0.25, 0.2043], ["H", "2e", 0.182, 0.25, 0.3134], ["H", "2e", 0.3306, 0.25, 0.1886], ["H", "4f", 0.1221, 0.0982, 0.1571], ["La", "2e", 0.2992, 0.25, 0.726], ["S", "2e", 0.6943, 0.25, 0.0702], ["S", "2e", 0.7768, 0.25, 0.5675], ["O", "2e", 0.566, 0.25, 0.9316], ["O", "2e", 0.5866, 0.25, 0.1972], ["O", "2e", 0.5962, 0.25, 0.6276], ["O", "2e", 0.9364, 0.25, 0.6894], ["O", "4f", 0.1852, 0.5268, 0.9178], ["O", "4f", 0.2127, 0.5267, 0.521]], "relaxed_in": "r²SCAN", "starting_structure": "a calculated one from the Materials Project"}, "values": {"conductivity_W_per_m_K": null}, "ground_state": {"method": "r²SCAN", "program": "our DFT code", "energy_above_hull_meV_per_atom": 0, "magnetic_order": "none"}, "notes_on_the_results": {"notes": ["No conductivity was calculated, since the Boltzmann equation needs every phonon to be real.", "There are imaginary modes at 4 of the 8 wavevectors that were calculated. The lowest calculated mode is 106i cm⁻¹ at Γ. It has 57% of its kinetic energy on H and 42% on O. H moves furthest. So the crystal would distort at 0 K, unless zero-point motion prevents it. Heat can make such a structure stable, which harmonic phonons can't show."]}, "run_times": {"this_property": ["Our DFT code, r²SCAN single point, 246 runs: from 7 s (32 atoms, 64 k-points) to 36 s (64 atoms, 32 k-points) on 16 vCPUs (AMD EPYC), summing to 91 min.", "Our DFT code, r²SCAN DFPT permittivity and Born charges with their ground state (32 atoms, 36 k-points, further k-points of its own for the field's response): 21 s on 16 vCPUs (AMD EPYC).", "phonopy, phonon spectrum and thermal properties from given force constants (32 atoms): 28 s on 4 vCPUs (Intel Xeon).", "phonopy, phonon density of states from given force constants (32 atoms): 7 s on 4 vCPUs (Intel Xeon).", "Together these used 24 vCPU-hours."]}}